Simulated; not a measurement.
{"formula": "Pb4Ga4GeS12", "space_group": "P-42_1c", "property": "the gap and the moments in a hybrid functional", "method": {"name": "a hybrid functional, starting from the crystal as relaxed in r²SCAN", "program": "dft", "settings": {"hybrid": "B3LYP"}, "run_in": "B3LYP", "as_run": ["The DFT code calculated the crystal as relaxed in r²SCAN, with no atom moved, in B3LYP, which has 20% exact exchange at every range, with parameters fitted to molecules."], "in_general": "Bands and any moments are made self-consistent in the hybrid from the ground state's magnetic order, with atoms held and without spin–orbit coupling. The less a crystal screens, the more exact exchange it needs. In our tests against 125 nonmagnetic solids' measured gaps, HSE06 was mostly nearer where PBE0 gave under 5 eV, which averaged 0.5 too wide. PBE0 was nearer above. Beyond 6.5 eV both fell short. The DFT code gives the levels and the moments, and our own scripts find the band edges among them.", "caveats": ["Spin–orbit coupling, which is left out, may narrow this gap. In our tests on 186 insulators with lead, pooled over methods from PBE and r²SCAN to hybrids and G₀W₀, it took 0.3 eV off the gap in the median, and up to 1.4."]}, "notes": ["The DFT code calculated the crystal as relaxed in r²SCAN, with no atom moved, in B3LYP, which has 20% exact exchange at every range, with parameters fitted to molecules."], "structure": {"cell": {"a": 12.782, "c": 6.21}, "sites": [["Pb", "8e", 0.0079, 0.3166, 0.4057], ["Ga", "8e", 0.148, 0.764, 0.957], ["Ge", "2a", 0, 0, 0], ["S", "8e", 0.019, 0.6406, 0.9652], ["S", "8e", 0.0923, 0.0966, 0.2294], ["S", "8e", 0.1898, 0.7943, 0.3092]], "relaxed_in": "r²SCAN", "starting_structure": "a measured one from the Crystallography Open Database"}, "values": {"band_gap_by_B3LYP_in_eV": 3.53}, "notes_on_the_results": {"notes": ["Band gap (B3LYP): 3.53 eV, indirect, from M to A. The least direct gap is 3.64 eV, at A. Spin–orbit coupling, which is left out, may narrow this gap. In our tests on 186 insulators with lead, pooled over methods from PBE and r²SCAN to hybrids and G₀W₀, it took 0.3 eV off the gap in the median, and up to 1.4. r²SCAN's own gap is 2.68 eV, and its least direct gap is 2.80 eV."]}, "run_times": {"this_calculation": ["B3LYP single point with band energies (42 atoms, 6 k-points, bands at 4 k-points): 68 s on 32 vCPUs (AMD EPYC)."]}}